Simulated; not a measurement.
{"material": "amorphous SiO₂/largely crystalline HfO₂ with an oxide layer of 75% Mo and 25% V", "family": "dipole layers between amorphous silica and largely crystalline hafnia", "design": {"dopant": "V", "codopant": "Mo", "share": 75}, "added_cations_1e14_per_cm2": {"Mo": 5.44, "V": 1.81}, "method": "Learned potentials made this structure. NEP89 quenched the two films, and PET-MAD relaxed them, and then, with every mass set to 25 u, melted the middle of the stack at 5000 K, held it at 3200 K for 4.5 ps, cooled it to 1400 K in 9 ps and then to 100 K, and relaxed it. r²SCAN at 500 eV (PAW, Γ point, dipole correction) then relaxed it for up to 12 steps, towards 0.12 eV/Å. Atoms tagged 0 stayed where the potentials put them, and those tagged 2 moved as one body. The undoped stacks' and crystalline oxides' values were calculated beforehand in the DFT code, with the same PAW files. A threshold shift is the vacuum step of a blank, which is the same stack with a layer of HfO₂, less this stack's.", "check_against_measurements": "This method missed its check: for six elements, differences between mean shifts were 0.32 V off, where 0.25 was allowed and predicting no change gives 0.44. That supports a large change's direction, and not its size. The other quantities are unchecked. No measured shift was compared for Mo. No measured shift was compared for V.", "limits": "There is no silicon channel, gate metal or fixed charge, and the layer was put at the interface by hand. The potentials have no explicit long-range electrostatics. PET-MAD's energies favour large dipoles more than r²SCAN's do, so it probably exaggerates differences between layers. The slab's free faces can set its gap. The melt's height is fixed by an assumed volume for each oxide, which the added thickness mostly repeats.", "note": "This is one small glass. Its step scatters from glass to glass by 0.6 to 1.2 V, depending on the layer, so only the mean of many is a prediction. A state's shares are as the DFT code divides it among the atoms, and another division would give other shares.", "zero_of_the_shifts": "The blank only adds HfO₂ to HfO₂, which should shift nothing, yet its vacuum step lies 0.26 ± 0.05 V from that of the stack with no layer, for an unknown cause. So the zero of these shifts is unsure by about that much, and those from the blank were mostly more negative than the measured ones. This layer's mean shift is negative from the blank and positive from the stack with no layer, so the calculation doesn't show which way it moves a threshold.", "threshold_shift_of_all_cells_V": {"mean": -0.216, "standard_error": 0.086, "cells": 121, "mean_from_the_stack_with_no_layer": 0.033}, "r2SCAN": {"vacuum_step_hafnia_less_silica_eV": -0.856, "slab_gap_eV": 1.893, "highest_filled_state_shares": {"O": 0.95, "Si": 0.0, "Hf": 0.05, "Mo": 0.0, "V": 0.0}, "lowest_empty_state_shares": {"O": 0.25, "Si": 0.0, "Hf": 0.03, "Mo": 0.0, "V": 0.72}, "threshold_shift_V": -0.935, "largest_force_left_eV_per_angstrom": 0.097, "dopants": {"Mo": {"effective_coordination_number": 4.16, "oxygen_bond_angstrom": 1.8, "share_of_its_oxygens_on_Si": 0.2, "share_of_its_oxygens_on_Hf": 0.44}, "V": {"effective_coordination_number": 4.4, "oxygen_bond_angstrom": 1.781, "share_of_its_oxygens_on_Si": 0.2, "share_of_its_oxygens_on_Hf": 0.6}}, "Si_O_Si_bridges": 44, "oxygens_on_one_Si": 8, "O_O_bonds": 0}, "structure_from_the_learned_potentials": {"cell_angstrom": [10.5, 10.5, 31.0], "elements": "O O Si O Si O Si O O O O Si O Si O O Si O O O O O O Si O O O O Si O O O Si Si Si O O Si O O Si O Si O O Si Si O O Si O Si Si O Si Si O O O O O O O O O O O Si O O Si Si Hf O O Hf O Hf Hf O O O O O O Hf O Hf O O O O O Hf Hf O Hf Hf O O Hf Hf O O Hf Hf Hf O O Hf O Hf O O O O O O Hf Hf O O O Hf O Hf O O O O O O O O O O O O Hf O O O Hf Hf Mo O O O O O O O O V Mo Mo O Mo O V Mo O O O O O O O O O O O O Mo O", "tags": "1110001100010010101011111100111101111010010011000101000010111001101101012222221122122222112122221221112112112121112222121212112111211111211211211111111111111111111111111111111", "positions_angstrom": [[7.846, 3.294, 10.485], [5.387, 4.655, 9.984], [0.31, 6.195, 11.092], [10.055, 2.446, 9.193], [4.059, 4.326, 6.243], [10.076, 6.903, 8.035], [1.516, 5.148, 13.759], [2.297, 10.35, 17.11], [9.13, 8.247, 6.156], [6.52, 6.773, 7.998], [8.006, 0.011, 6.089], [4.14, 7.46, 10.723], [5.602, 4.932, 6.177], [1.937, 6.441, 5.935], [1.03, 7.16, 9.995], [5.473, 0.71, 6.826], [5.883, 6.203, 12.816], [7.048, 4.171, 8.23], [7.175, 6.244, 11.832], [9.766, 10.467, 7.941], [9.271, 0.391, 10.457], [5.47, 8.021, 9.991], [3.113, 8.707, 10.893], [3.854, 1.917, 9.484], [5.468, 2.237, 9.344], [9.69, 7.09, 11.846], [3.003, 5.303, 5.397], [2.064, 6.485, 7.561], [4.403, 3.819, 13.804], [4.686, 0.742, 15.338], [3.153, 3.348, 9.916], [5.544, 4.652, 13.045], [3.913, 1.186, 6.67], [8.182, 7.468, 11.51], [6.488, 3.507, 9.573], [7.681, 8.7, 12.482], [1.322, 5.768, 12.271], [9.46, 9.825, 6.451], [4.292, 2.299, 13.313], [7.665, 1.368, 8.283], [1.809, 9.397, 6.193], [8.106, 7.857, 9.955], [6.841, 5.403, 7.175], [6.835, 9.361, 8.202], [10.071, 0.282, 13.101], [9.517, 3.349, 10.477], [6.793, 7.977, 9.057], [0.389, 10.054, 5.668], [3.007, 0.001, 5.96], [2.906, 10.225, 11.453], [3.948, 2.685, 5.951], [3.863, 4.725, 9.348], [1.074, 7.456, 8.396], [0.328, 6.162, 5.63], [9.141, 1.09, 8.958], [9.542, 6.713, 6.508], [9.724, 5.381, 15.887], [3.537, 4.511, 7.724], [3.561, 10.269, 12.95], [9.23, 8.619, 19.458], [10.092, 4.862, 10.461], [3.166, 1.264, 8.115], [1.465, 8.93, 7.756], [10.182, 2.48, 11.694], [3.463, 6.207, 9.895], [2.218, 7.992, 5.431], [8.156, 3.64, 14.249], [3.719, 0.952, 14.075], [8.254, 5.712, 6.395], [3.763, 0.776, 10.591], [6.946, 0.243, 7.332], [10.361, 0.838, 11.612], [9.772, 8.729, 25.165], [2.768, 2.232, 23.596], [8.017, 4.636, 25.592], [8.021, 0.822, 24.077], [9.766, 2.234, 23.594], [4.519, 0.822, 24.08], [4.336, 5.027, 20.21], [8.052, 1.085, 21.936], [2.768, 7.48, 23.58], [1.02, 9.874, 25.597], [9.318, 1.169, 19.75], [8.023, 9.878, 25.598], [9.77, 4.952, 23.777], [6.271, 8.731, 25.169], [6.269, 10.207, 23.788], [1.022, 6.068, 24.06], [2.141, 1.25, 14.421], [4.506, 6.302, 21.875], [4.517, 9.877, 25.603], [6.732, 8.342, 19.47], [9.775, 7.48, 23.577], [2.77, 3.485, 25.178], [6.269, 3.488, 25.173], [8.018, 2.192, 25.549], [2.652, 2.384, 21.429], [9.768, 3.486, 25.176], [9.771, 10.206, 23.782], [6.424, 5.692, 20.292], [8.054, 2.245, 18.477], [9.83, 2.268, 21.465], [4.521, 2.19, 25.553], [4.508, 1.095, 21.99], [6.302, 7.478, 21.456], [1.02, 0.821, 24.076], [7.992, 10.189, 20.196], [9.595, 6.022, 20.217], [1.02, 7.432, 25.536], [9.789, 7.686, 21.444], [1.02, 4.63, 25.593], [1.002, 5.063, 20.186], [4.751, 10.283, 18.249], [8.699, 3.276, 16.967], [6.27, 4.953, 23.772], [8.023, 7.438, 25.531], [6.265, 2.233, 23.593], [2.772, 4.95, 23.779], [2.688, 7.764, 21.377], [8.021, 6.071, 24.058], [9.849, 7.62, 17.195], [4.521, 4.634, 25.594], [4.841, 4.598, 18.2], [2.77, 8.729, 25.168], [0.951, 1.165, 21.962], [4.337, 10.383, 20.227], [1.016, 2.187, 25.55], [2.86, 1.107, 20.002], [4.547, 8.758, 16.389], [10.093, 1.838, 15.461], [6.272, 7.483, 23.579], [6.912, 3.299, 19.77], [0.855, 3.62, 21.559], [0.867, 5.342, 17.986], [8.023, 6.296, 21.968], [8.054, 3.759, 21.909], [4.524, 7.437, 25.531], [9.057, 7.965, 14.694], [6.244, 2.297, 21.518], [2.77, 10.205, 23.784], [0.964, 8.735, 21.346], [2.07, 7.569, 17.146], [4.52, 6.069, 24.059], [5.988, 10.383, 16.694], [8.021, 7.824, 18.169], [1.358, 0.235, 11.297], [2.705, 6.302, 19.972], [1.042, 6.282, 21.892], [3.24, 2.537, 17.264], [7.188, 8.438, 16.686], [0.451, 3.985, 14.123], [1.434, 6.245, 14.972], [7.992, 8.817, 21.701], [0.499, 0.615, 14.603], [4.737, 3.248, 17.06], [9.461, 3.631, 15.301], [3.092, 8.822, 19.457], [3.208, 9.032, 17.567], [7.639, 0.232, 18.04], [8.088, 4.836, 20.582], [0.6, 6.488, 16.688], [3.003, 4.559, 13.718], [0.478, 9.754, 15.39], [4.595, 6.947, 12.191], [7.164, 10.131, 14.863], [4.884, 3.915, 15.376], [9.37, 3.691, 19.766], [4.617, 8.778, 21.483], [6.236, 0.733, 20.196], [7.822, 6.155, 18.135], [2.674, 3.836, 19.922], [6.11, 2.068, 17.312], [6.31, 7.04, 14.182], [7.519, 8.49, 14.319], [4.618, 3.536, 21.485]]}, "structure_after_r2SCAN": {"cell_angstrom": [10.5, 10.5, 31.0], "elements": "O O Si O Si O Si O O O O Si O Si O O Si O O O O O O Si O O O O Si O O O Si Si Si O O Si O O Si O Si O O Si Si O O Si O Si Si O Si Si O O O O O O O O O O O Si O O Si Si Hf O O Hf O Hf Hf O O O O O O Hf O Hf O O O O O Hf Hf O Hf Hf O O Hf Hf O O Hf Hf Hf O O Hf O Hf O O O O O O Hf Hf O O O Hf O Hf O O O O O O O O O O O O Hf O O O Hf Hf Mo O O O O O O O O V Mo Mo O Mo O V Mo O O O O O O O O O O O O Mo O", "tags": "1110001100010010101011111100111101111010010011000101000010111001101101012222221122122222112122221221112112112121112222121212112111211111211211211111111111111111111111111111111", "positions_angstrom": [[7.818, 3.283, 10.48], [5.369, 4.664, 9.972], [0.231, 6.184, 11.117], [10.055, 2.446, 9.193], [4.059, 4.326, 6.243], [10.076, 6.903, 8.035], [1.176, 5.099, 13.841], [1.86, 10.216, 17.159], [9.13, 8.247, 6.156], [6.52, 6.773, 7.998], [8.006, 0.011, 6.089], [4.094, 7.492, 10.669], [5.602, 4.932, 6.177], [1.937, 6.441, 5.935], [0.973, 7.14, 10.012], [5.473, 0.71, 6.826], [5.686, 6.148, 12.834], [7.048, 4.171, 8.23], [7.033, 6.139, 11.907], [9.766, 10.467, 7.941], [9.207, 0.375, 10.435], [5.428, 8.034, 9.94], [3.058, 8.737, 10.808], [3.829, 1.929, 9.489], [5.444, 2.241, 9.346], [9.57, 7.016, 11.89], [3.003, 5.303, 5.397], [2.064, 6.485, 7.561], [4.094, 3.81, 13.908], [4.392, 0.651, 15.373], [3.13, 3.36, 9.914], [5.16, 4.645, 13.038], [3.913, 1.186, 6.67], [8.044, 7.374, 11.598], [6.466, 3.511, 9.566], [7.5, 8.57, 12.584], [1.194, 5.724, 12.332], [9.46, 9.825, 6.451], [3.974, 2.295, 13.399], [7.665, 1.368, 8.283], [1.809, 9.397, 6.193], [8.03, 7.807, 10.043], [6.841, 5.403, 7.175], [6.835, 9.361, 8.202], [9.927, 0.176, 13.04], [9.487, 3.332, 10.48], [6.793, 7.977, 9.057], [0.389, 10.054, 5.668], [3.007, 0.001, 5.96], [2.827, 10.229, 11.417], [3.948, 2.685, 5.951], [3.845, 4.73, 9.344], [1.074, 7.456, 8.396], [0.328, 6.162, 5.63], [9.141, 1.09, 8.958], [9.542, 6.713, 6.508], [9.287, 5.237, 15.955], [3.537, 4.511, 7.724], [3.418, 10.245, 12.934], [8.728, 8.401, 19.54], [10.052, 4.844, 10.455], [3.166, 1.264, 8.115], [1.465, 8.93, 7.756], [10.12, 2.442, 11.699], [3.433, 6.215, 9.868], [2.218, 7.992, 5.431], [7.755, 3.539, 14.26], [3.463, 0.895, 14.096], [8.254, 5.712, 6.395], [3.704, 0.806, 10.608], [6.946, 0.243, 7.332], [10.285, 0.804, 11.597], [9.268, 8.508, 25.226], [2.264, 2.011, 23.657], [7.513, 4.415, 25.652], [7.517, 0.601, 24.137], [9.262, 2.013, 23.654], [4.015, 0.601, 24.14], [3.841, 4.812, 20.264], [7.562, 0.881, 21.996], [2.264, 7.259, 23.64], [0.516, 9.653, 25.658], [8.856, 0.963, 19.826], [7.519, 9.657, 25.658], [9.266, 4.732, 23.838], [5.767, 8.51, 25.23], [5.765, 9.986, 23.848], [0.518, 5.847, 24.12], [1.872, 1.089, 14.44], [4.002, 6.08, 21.931], [4.013, 9.657, 25.663], [6.218, 8.115, 19.504], [9.271, 7.259, 23.638], [2.266, 3.264, 25.238], [5.765, 3.268, 25.233], [7.514, 1.971, 25.609], [2.164, 2.166, 21.482], [9.264, 3.266, 25.236], [9.267, 9.986, 23.842], [5.939, 5.478, 20.35], [7.651, 2.083, 18.524], [9.35, 2.057, 21.53], [4.017, 1.969, 25.614], [4.001, 0.877, 22.046], [5.8, 7.272, 21.514], [0.516, 0.6, 24.136], [7.51, 10.01, 20.262], [9.104, 5.796, 20.296], [0.516, 7.211, 25.596], [9.292, 7.467, 21.511], [0.516, 4.409, 25.654], [0.519, 4.855, 20.23], [4.295, 10.134, 18.298], [8.302, 3.047, 16.953], [5.766, 4.733, 23.832], [7.519, 7.217, 25.591], [5.761, 2.012, 23.653], [2.268, 4.73, 23.84], [2.196, 7.538, 21.444], [7.517, 5.85, 24.118], [9.395, 7.472, 17.299], [4.017, 4.414, 25.654], [4.394, 4.413, 18.27], [2.266, 8.508, 25.228], [0.457, 0.952, 22.021], [3.845, 10.173, 20.274], [0.512, 1.966, 25.61], [2.375, 0.904, 20.046], [4.112, 8.638, 16.411], [9.793, 1.767, 15.379], [5.768, 7.262, 23.639], [6.454, 3.064, 19.841], [0.359, 3.406, 21.596], [0.425, 5.195, 18.04], [7.522, 6.075, 22.025], [7.577, 3.558, 21.982], [4.02, 7.216, 25.591], [8.789, 7.869, 14.842], [5.744, 2.068, 21.58], [2.266, 9.984, 23.844], [0.474, 8.506, 21.4], [1.625, 7.444, 17.19], [4.016, 5.848, 24.119], [5.57, 10.201, 16.765], [7.538, 7.635, 18.24], [1.278, 0.225, 11.265], [2.22, 6.099, 20.017], [0.559, 6.061, 21.946], [2.852, 2.426, 17.12], [6.748, 8.255, 16.72], [0.034, 3.981, 14.098], [0.964, 6.2, 15.031], [7.482, 8.6, 21.75], [0.219, 0.512, 14.607], [4.374, 3.113, 17.069], [9.064, 3.522, 15.303], [2.635, 8.624, 19.471], [2.764, 8.884, 17.593], [7.191, 0.038, 18.133], [7.59, 4.623, 20.658], [0.147, 6.362, 16.76], [2.658, 4.492, 14.0], [0.11, 9.669, 15.419], [4.506, 7.009, 12.154], [6.854, 10.01, 14.971], [4.706, 3.867, 15.438], [8.881, 3.479, 19.801], [4.12, 8.558, 21.534], [5.741, 0.494, 20.284], [7.381, 5.963, 18.204], [2.19, 3.629, 19.984], [5.7, 1.908, 17.409], [6.078, 6.916, 14.238], [7.256, 8.383, 14.428], [4.141, 3.318, 21.524]]}, "run_times": ["melt and quench of 2 cells with the learned potential PET-MAD, 64 runs (175 atoms): 3,344 to 6,126 s each on 4 vCPUs (AMD EPYC, Intel Xeon).", "r²SCAN relaxation, 128 runs (175 atoms): 108 to 1,922 s each on 16 vCPUs (AMD EPYC, Intel Xeon).", "HSE06 single point, 3 runs (175 atoms): 608 to 1,364 s each on 16 vCPUs (AMD EPYC, Intel Xeon)."]}